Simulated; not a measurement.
{"formula": "Sr2SnO4", "space_group": "P4_2/ncm", "property": "relaxed structure and formation energy", "method": {"name": "r²SCAN", "program": "dft", "known_error": "On oxides and halides in our tests, it missed measured formation enthalpies by 0.07 eV per atom and volumes by 1% on average. Its competing phases and elements may have used one too. Put on one zero, their energies agreed within 0.13 meV per atom in nine of ten, but about one magnetic run in fifty ended in another state."}, "notes": ["A learned potential took the relaxation's first steps, and DFT finished it. No distortion of lower symmetry was looked for, except any that an order of spins or orbitals brings, so the crystal may be unstable against one.", "The values with spin–orbit coupling rest on a further run, with no atom moved. All the others leave it out.", "The hull is built from a list of measured and predicted phases of these elements, in the same method. Most of those were relaxed by a learned potential and then loosely by DFT, which in a few left the potential's cell as it was.", "A label such as O1 counts that element's sites, in the structure's order.", "The formation energy is relative to fcc Sr (ferromagnetic in r²SCAN, unlike the real metal; the moments lower that metal by about 8 meV per Sr atom), grey Sn and O₂ molecules.", "The gap in r²SCAN is typically 20 to 30% too narrow, by our tests."], "structure": {"origin_choice": 2, "cell": {"a": 5.772, "c": 12.503}, "sites": [["Sr", "8i", 0.0116, 0.0116, 0.1468], ["Sn", "4c", 0, 0, 0.5], ["O", "4a", 0.75, 0.25, 0], ["O", "4e", 0.25, 0.25, 0.4753], ["O", "8i", 0.0364, 0.0364, 0.6628]], "relaxed_in": "r²SCAN", "before_relaxation": {"source": "a calculated one from the Materials Project", "space_group": "P4_2/ncm", "origin_choice": 2, "cell": {"a": 5.777, "c": 12.534}, "sites": [["Sr", "8i", 0.0113, 0.0113, 0.1468], ["Sn", "4c", 0, 0, 0.5], ["O", "4a", 0.75, 0.25, 0], ["O", "4e", 0.25, 0.25, 0.4753], ["O", "8i", 0.0361, 0.0361, 0.6628]]}}, "values": {"formation_energy_eV_per_atom": -2.642, "energy_above_hull_meV_per_atom": 0, "cohesive_energy_eV_per_atom": 5.24, "band_gap_eV": 3.62, "gap_is_direct": true, "least_direct_gap_eV": 3.62, "density_g_per_cm3": 5.71, "volume_Å3_per_atom": 14.88, "magnetic_order": "none", "formation_energy_with_spin_orbit_eV_per_atom": -2.639, "band_gap_with_spin_orbit_eV": 3.62, "least_direct_gap_with_spin_orbit_eV": 3.62, "dimensions_of_bonding": 3, "is_polar": false, "nearest_neighbours_Å": {"Sn–O": 2.04, "Sr–O": 2.41}, "neighbours": {"Sr": "9 O at 2.41 to 3.17 Å", "Sn": "6 O (2 at 2.04 and 4 at 2.06 Å) [SnO₆ octahedron]", "O1": "2 Sn at 2.04 Å (180° apart) and 4 Sr at 2.75 Å", "O2": "2 Sn at 2.06 Å (163° apart) and 4 Sr (2 at 2.62 and 2 at 2.90 Å)", "O3": "1 Sn at 2.06 Å and 5 Sr (1 at 2.41, 2 at 2.62 and 2 at 3.17 Å)"}, "shortest_distances_of_other_pairs_Å": {"Sr–Sn": 3.36, "Sr–Sr": 3.68}, "lowest_mixture_of_other_formulas": [{"formula": "Sr3Sn2O7", "space_group": "Cmcm", "share_of_atoms": 0.857, "formation_energy_eV_per_atom": -2.574, "structure_is_from": "the Materials Project"}, {"formula": "SrO", "space_group": "Fm-3m", "share_of_atoms": 0.143, "formation_energy_eV_per_atom": -2.976, "structure_is_from": "the Materials Project"}], "energy_above_that_mixture_meV_per_atom": -11}, "measured": ["Measured on Sr2SnO4 (Cmce): optical gap 4.6 eV (roughly, at an unstated temperature, by optical absorption)."], "notes_on_the_results": {"notes": ["Through its 9 O, Sr shares faces with 5 Sr and 4 Sn, edges with 4 Sr, and corners with 8 Sr and 1 Sn. Through its 6 O, Sn shares faces with 8 Sr, and corners with 2 Sr and 4 Sn (Sn–O–Sn 163 to 180°).", "Another structure of this formula, one from the Materials Project in space group Pccn, lies 1 meV per atom above the crystal, which counts as a tie, and has nearly the same volume.", "The relaxed crystal is itself among the listed phases, one from the Materials Project, and the Materials Project or the COD lists a sample in its space group.", "No moments survive from a start with parallel spins.", "The band gap is direct, at Γ."]}, "run_times": {"relaxation_and_ground_state": ["r²SCAN single point, 3 runs (28 atoms): from 5 s (16 k-points) to 32 s (32 k-points, spin-polarised) on 4 vCPUs (AMD EPYC), summing to 49 s.", "r²SCAN relaxation (28 atoms, 32 k-points, 5 steps): 6 s on 16 vCPUs (AMD EPYC).", "r²SCAN single point with band energies (28 atoms, 32 k-points, bands at 24 k-points): 7 s on 16 vCPUs (AMD EPYC).", "r²SCAN single point with band energies (28 atoms, 32 k-points, bands at 3 k-points): 7 s on 4 vCPUs (AMD EPYC).", "r²SCAN+SOC single point with band energies (28 atoms, 16 k-points, bands at 9 k-points): 13 s on 16 vCPUs (AMD EPYC).", "Together these used 11 vCPU-minutes."]}}